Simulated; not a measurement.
{"formula": "AlN", "space_group": "P6_3mc", "property": "point defect", "of": {"defect": "interstitial Cr"}, "method": {"name": "HSE06 supercell at one k-point, with the atoms relaxed from where r²SCAN left them after a search in PBEsol, and corrected for its size, with r²SCAN's changes of energy in a larger supercell of 156 atoms", "program": "VASP 6.6.1, with our DFT code for the band gap and the permittivities, and pydefect 0.10.1 for the correction", "known_error": "Twelve levels of V to Ni in five semiconductors, none an oxide or halide, lay 0.2 eV too near the valence band on average and up to 0.75; those tests had no larger supercell and no relaxation in the hybrid. This method failed a later check on impurities of many sorts, though it would have passed without the cases in Ge. It missed 11 of 52 measured levels, and we allowed at most a fifth. With each missed one put at a band edge, it was off by 17% of the gap on average, and a guess of mid-gap by 24%. That leaves out 54 more, which it hadn't settled or hadn't been run for. Of the 33 in hosts other than Ge it missed 2, and was off by 9%, against that guess's 24%."}, "notes": ["Charges from +6 to −4 were calculated, in a supercell of 64 atoms whose images lie 9.6 Å apart. There, at one mean-value k-point, away from Γ, VASP relaxed 51 defect structures with PBEsol, and then, with r²SCAN, the best at each charge that the defect held. A relaxation stops, often at its first step in the second functional, once it is predicted to gain under 4 meV more in the first or 8 meV in the second, and that gain is counted. One that runs out of steps may have up to 50 meV left. The size correction (after Kumagai and Oba) uses a static permittivity of 7.7 to 9.1 by axis.", "Where Cr has a partly filled d or f shell, its levels are less sure, since its starting structures and spins come from semilocal functionals, and a hybrid too can misplace such a shell.", "Only its likeliest places were calculated, so a lower one may have been missed. Only the nearest neighbours are listed, so longer bonds may be left out.", "The remaining notes are on the crystal's structure and ground state.", "The gap in r²SCAN is typically 20 to 30% too narrow, by our tests."], "caution": "Some of these results are doubtful; see the notes after them.", "structure": {"cell": {"a": 3.107, "c": 4.979}, "sites": [["Al", "2b", "1/3", "2/3", 0], ["N", "2b", "1/3", "2/3", 0.3816]], "relaxed_in": "r²SCAN", "starting_structure": "a measured one from the Crystallography Open Database"}, "values": {"host_band_gap_eV": 5.6, "stable_charges": [3, 2, 1, 0], "transition_levels": [{"charges": "+3/+2", "above_valence_band_eV": 1.78, "below_conduction_band_eV": 3.82}, {"charges": "+2/+1", "above_valence_band_eV": 2.87, "below_conduction_band_eV": 2.73}, {"charges": "+1/0", "above_valence_band_eV": 4.45, "below_conduction_band_eV": 1.15}], "capture_of_a_carrier": {"charge_before": 1, "captures": "hole", "zero_phonon_line_eV": 2.87, "relaxation_energy_eV": 0.68, "mean_phonon_energy_meV": 91, "huang_rhys_factor": 7.5, "classical_barrier_to_nonradiative_capture_eV": 1.75, "emission_peak_if_radiative_eV": 2.19, "emission_width_at_300_K_eV": 0.61}}, "ground_state": {"method": "r²SCAN", "program": "our DFT code", "energy_above_hull_meV_per_atom": 0, "magnetic_order": "none"}, "notes_on_the_results": {"notes": ["VASP then relaxed the perfect cell and twelve of the defect's structures in HSE06, on the same lattice. The perfect cell's atoms hardly moved. The valence-band top is the perfect cell's highest level, moved by r²SCAN's step from its k-point to the true top, and the gap of 5.6 eV is HSE06's by our DFT code.", "With r²SCAN, VASP also relaxed the states that are stable or nearly so in a larger supercell, of 156 atoms whose images lie 12.3 Å apart, and corrected them likewise. That changed their energies by −0.22 eV at +3, −0.09 eV at +2, −0.06 eV at +1 and −0.03 eV at 0. HSE06 wasn't run in that cell, and its energies at those charges are given the same changes. A still larger cell might move a level by up to as much again, either way.", "As the Fermi level rises through the gap, the defect's charge goes from +3 to +2, then +1, then 0. (+3/+2) lies 1.78 eV above the valence-band top and 3.82 eV below the conduction-band bottom. (+2/+1) lies 2.87 eV above the valence-band top and 2.73 eV below the conduction-band bottom. (+1/0) lies 4.45 eV above the valence-band top and 1.15 eV below the conduction-band bottom. No negative state was found to be stable in the gap.", "Counting from the valence-band top, the study from r²SCAN's energies, in the same gap, has (+3/+2) at 2.03 eV; (+2/+1) at 2.91 eV; (+1/0) at 4.37 eV.", "At a charge of +3, with three unpaired electrons and 94% of the atoms' spin on one Cr, it has 6 N at 1.94 to 2.32 Å and 2 Al at 2.32 Å, and one Al atom has moved 0.8 Å away from it. At a charge of +2, with two unpaired electrons and 94% of the atoms' spin on one Cr, it has 6 N at 2.05 to 2.20 Å and 3 Al at 2.21 to 2.24 Å. At a charge of +1, with one unpaired electron and 93% of the atoms' spin on one Cr, it has 6 N at 2.11 to 2.24 Å and 6 Al at 2.20 to 2.51 Å. At a charge of 0, it has 6 N at 2.14 to 2.29 Å and 6 Al at 2.21 to 2.39 Å.", "The defect's own relaxation in HSE06 gained 0.10 eV at +6, 0.05 eV at +5, 0.02 eV at +4, 0.01 eV at +3, 0.01 eV at +2, 0.01 eV at +1, 0.01 eV at 0, 0.01 eV at −1, 0.02 eV at −2, 0.01 eV at −3 and 0.01 eV at −4.", "At a charge of +1 the defect can capture a hole from the valence-band top, which frees 2.87 eV. The atoms then move, by 0.9 amu^½ Å in mass-weighted distance, and give 0.68 eV to phonons, so the emission peaks at 2.19 eV. Of that relaxation, 0.25 eV is the correction for the cell's size, mostly for the ions' polarisation beyond it. The motion and its forces are only those within the cell. By the forces that set off that motion, the phonons' mean energy is 91 meV, and so the Huang–Rhys factor is 7.5. That makes the band 0.59 eV wide at half its height in the cold, and 0.61 eV at 300 K. The two states' parabolas cross 1.7 eV up, which is the classical barrier to capture without light. Any error in HSE06's gap passes into these energies. Stiff modes rule the phonons' mean energy, so the Huang–Rhys factor is a lower bound. This isn't the light of a transition within Cr's own d or f shells, which wasn't calculated. In our one test, HSE06 put the emission of C in GaN 0.6 eV too low.", "HSE06 often makes so wide a gap too narrow, by a few tenths of an eV or, in the widest, by over 2 eV, so levels may lie further from one edge or both than is given, and one just inside the true gap may be missed.", "The functionals r²SCAN, HSE06 and DD-RSH-CAM agree that this defect can turn positive (a donor level), and that it is stable at a charge of +3, +2, +1 and 0. A level counts here however deep it is, and needn't dope the crystal. Of the levels that can be compared, (+3/+2) differs most: r²SCAN, HSE06 and DD-RSH-CAM put it 36%, 32% and 42% of the way up their gaps, and differ by 10% of the gap. These results aren't independent: each hybrid starts from r²SCAN's structures and spins and tries no other charge, and r²SCAN takes HSE06's band edges.", "Across a series of dopants between the atoms in this crystal, r²SCAN, HSE06 and DD-RSH-CAM mostly agree on the trend of the levels that all three give as values. Among 12 dopants, 110 pairs of those levels have the same charges and lie at least 5% of the gap apart in some functional, and all three put 99 of these pairs in the same order. That leaves out any level that one of them doesn't settle, on which they may agree less. On whether a dopant can turn positive, negative, both or neither anywhere in the gap, they agree for 7 of the 10 whose stable charges all three give.", "The remaining notes are on the crystal's structure and ground state.", "Only estimates put some other structures of this formula higher, so one may still be lower. They rest partly on a stored DFT result in our DFT code's r²SCAN, and partly on structures that a learned potential relaxed, and DFT didn't."]}, "run_times": {"this_property": ["Our DFT code, r²SCAN single point (4 atoms, 320 k-points): 4 s on 4 vCPUs (AMD EPYC).", "Our DFT code, HSE06 single point (4 atoms, 144 k-points): 3 s on 16 vCPUs (AMD EPYC).", "Our DFT code, r²SCAN single point with band energies (4 atoms, 600 k-points, bands at 4 k-points): 4 s on 4 vCPUs (AMD EPYC).", "Our DFT code, r²SCAN DFPT Γ-point phonons, permittivity and Born charges with their ground state (4 atoms, 320 k-points, further k-points of its own for the field's response): 8 s on 4 vCPUs (Intel Xeon).", "pydefect, finite-size charge corrections, 81 runs: 1 to 3 s each on 4 vCPUs, summing to 2.8 min.", "Its runs, timed or not, include those on the perfect crystal, and the semilocal search for the defect's structures."]}}